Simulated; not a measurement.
{"formula": "Ba4CaMn2O9", "space_group": "P321", "property": "electric field gradients and quadrupole couplings", "method": {"name": "r²SCAN+U (U = 1.7 eV on Mn)", "program": "dft", "known_error": "In our tests on 74 crystals, none a known magnet or with a U, 83 quadrupole couplings lay typically 10% from the measured ones, but small ones can be far off, and in four salts with nearly degenerate d orbitals Fe's Mössbauer splittings were mostly 1.6 to 3 times too large."}, "notes": ["The gradients are for atoms at rest. Vzz is the tensor's principal value of largest size. A coupling is the size of eQVzz/h, for the isotope's tabulated quadrupole moment Q (Stone, IAEA, INDC(NDS)-0833, 2021). A site's number counts its element's sites in the structure's order.", "The gradients are those of the magnetic state, whose order, uneven filling of the orbitals or slight distortion can give a site a gradient or an asymmetry that the structure's symmetry forbids. Where it makes a site's atoms differ, the largest is given. An NQR line leaves out the hyperfine field of that order, which would split it.", "The remaining notes are on the crystal's structure and ground state.", "In our tests on oxides, the gap in r²SCAN with a U missed measured ones by 0.5 eV on average, and was about as often too wide as too narrow.", "r²SCAN+U can choose the wrong magnetic order, or give one to a crystal that really has none."], "structure": {"cell": {"a": 10.131, "c": 8.201}, "sites": [["Ba", "3e", 0.3583, 0, 0], ["Ba", "3f", 0.3259, 0, 0.5], ["Ba", "6g", 0.0277, 0.6896, 0.7427], ["Ca", "1a", 0, 0, 0], ["Ca", "2d", "1/3", "2/3", 0.2468], ["Mn", "2c", 0, 0, 0.3427], ["Mn", "2d", "1/3", "2/3", 0.586], ["Mn", "2d", "1/3", "2/3", 0.9041], ["O", "3f", 0.8566, 0, 0.5], ["O", "6g", 0.0066, 0.1593, 0.2116], ["O", "6g", 0.181, 0.5261, 0.7457], ["O", "6g", 0.1855, 0.6793, 0.0355], ["O", "6g", 0.1851, 0.6761, 0.4568]], "relaxed_in": "r²SCAN+U (U = 1.7 eV on Mn)", "starting_structure": "a guess, made by putting other elements into another crystal's structure, and relaxing or resizing it with learned potentials"}, "values": {"sites": {"Ba1": {"Vzz_1e21_V_per_m2": 13.6, "asymmetry": 0.61, "isotope": "137Ba", "quadrupole_coupling_size_MHz": 77.5, "highest_NQR_line_MHz": 41.1}, "Ba2": {"Vzz_1e21_V_per_m2": 11.6, "asymmetry": 0.29, "isotope": "137Ba", "quadrupole_coupling_size_MHz": 66.0, "highest_NQR_line_MHz": 33.5}, "Ba3": {"Vzz_1e21_V_per_m2": -7.2, "asymmetry": 0.38, "isotope": "137Ba", "quadrupole_coupling_size_MHz": 41.1, "highest_NQR_line_MHz": 21.0}, "Ca1": {"Vzz_1e21_V_per_m2": -6.73, "asymmetry": 0.0, "isotope": "43Ca", "quadrupole_coupling_size_MHz": 6.64, "highest_NQR_line_MHz": 1.42}, "Ca2": {"Vzz_1e21_V_per_m2": -7.24, "asymmetry": 0.0, "isotope": "43Ca", "quadrupole_coupling_size_MHz": 7.14, "highest_NQR_line_MHz": 1.53}, "Mn1": {"Vzz_1e21_V_per_m2": -0.87, "asymmetry": 0.0, "Vzz_axis": "along c", "isotope": "55Mn", "quadrupole_coupling_size_MHz": 6.96, "highest_NQR_line_MHz": 2.09}, "Mn2": {"Vzz_1e21_V_per_m2": -0.93, "asymmetry": 0.0, "Vzz_axis": "along c", "isotope": "55Mn", "quadrupole_coupling_size_MHz": 7.45, "highest_NQR_line_MHz": 2.24}, "Mn3": {"Vzz_1e21_V_per_m2": -0.87, "asymmetry": 0.0, "Vzz_axis": "along c", "isotope": "55Mn", "quadrupole_coupling_size_MHz": 6.91, "highest_NQR_line_MHz": 2.07}, "O1": {"Vzz_1e21_V_per_m2": -6.57, "asymmetry": 0.14, "isotope": "17O", "quadrupole_coupling_size_MHz": 4.07, "highest_NQR_line_MHz": 1.22}, "O2": {"Vzz_1e21_V_per_m2": 6.51, "asymmetry": 0.03, "isotope": "17O", "quadrupole_coupling_size_MHz": 4.03, "highest_NQR_line_MHz": 1.21}, "O3": {"Vzz_1e21_V_per_m2": -6.51, "asymmetry": 0.15, "isotope": "17O", "quadrupole_coupling_size_MHz": 4.03, "highest_NQR_line_MHz": 1.2}, "O4": {"Vzz_1e21_V_per_m2": 7.29, "asymmetry": 0.1, "isotope": "17O", "quadrupole_coupling_size_MHz": 4.51, "highest_NQR_line_MHz": 1.35}, "O5": {"Vzz_1e21_V_per_m2": 6.93, "asymmetry": 0.18, "isotope": "17O", "quadrupole_coupling_size_MHz": 4.29, "highest_NQR_line_MHz": 1.28}}}, "ground_state": {"method": "r²SCAN+U", "program": "dft", "energy_above_hull_meV_per_atom": 0, "magnetic_order": "antiferromagnetic"}, "notes_on_the_results": {"notes": ["By Löwdin's projections, Mn1's d orbitals hold 5.02 electrons, and dxy + dx²−y² − (dxz + dyz)/2 − dz² is 0.00, with z along the axis of Vzz; Mn2's d orbitals hold 5.02 electrons, and dxy + dx²−y² − (dxz + dyz)/2 − dz² is 0.00, with z along the axis of Vzz; Mn3's d orbitals hold 5.03 electrons, and dxy + dx²−y² − (dxz + dyz)/2 − dz² is 0.00, with z along the axis of Vzz. These counts move charge from anions to cations, so they compare only between sites with like neighbours, and to about 0.03 electron. A positive imbalance makes Vzz more positive, but uneven p orbitals, which aren't counted, often outweigh it."]}, "run_times": {"this_property": ["r²SCAN+U single point with electric field gradients (48 atoms, 80 k-points, spin-polarised): 1.9 min on 16 vCPUs (AMD EPYC).", "r²SCAN+U single point (48 atoms, 80 k-points, spin-polarised): 2.8 min on 16 vCPUs (AMD EPYC).", "Together these used 75 vCPU-minutes."]}}